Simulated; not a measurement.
{"formula": "Na2Sr7Al6F34", "space_group": "C2/m", "property": "infrared spectrum", "method": {"name": "r²SCAN, from the harmonic vibrations at Γ and the Born charges", "program": "dft", "known_error": "In our tests of r²SCAN on 200 measured infrared and Raman lines of 41 crystals, half of the frequencies were within 1.6% and nine in ten within 7%, soft ones worst, but no intensity was compared with a measurement."}, "notes": ["By symmetry, the optical modes are 37Ag + 32Bg, seen in Raman spectra alone; and 34Au + 41Bu, seen in infrared spectra alone.", "Only a few kinds of bond are examined in naming a mode's motion, so it may also stretch others.", "The lines are at their harmonic, transverse frequencies. Stability away from Γ wasn't calculated. Intensities are areas, averaged over directions and for a mole of the formula as it's written. A relative one has the largest as 100, and is null where symmetry forbids the line. Brackets give the direction of the field that is absorbed. Only the main shares of the kinetic energy are given.", "The remaining notes are on the crystal's structure and ground state.", "The gap of a halide in r²SCAN is typically 25 to 35% too narrow, by our tests."], "caution": "Some of these results are doubtful; see the notes after them.", "values": {"infrared_active_lines": 75, "strongest_line_cm-1": 589, "its_intensity_km_per_mol": 1951, "total_intensity_km_per_mol": 13270, "highest_polar_longitudinal_frequency_cm-1": 715, "lines": [{"frequency_cm-1": 22, "symmetry": "Au (∥ b)", "relative_intensity": 3, "raman_active": false, "kinetic_energy": "F 74%, Sr 22%", "motion": "bends Al₃F₁₆ groups"}, {"frequency_cm-1": 41, "symmetry": "Bg", "relative_intensity": null, "raman_active": true, "kinetic_energy": "F 83%", "motion": "bends Al₃F₁₆ groups"}, {"frequency_cm-1": 65, "symmetry": "Ag", "relative_intensity": null, "raman_active": true, "kinetic_energy": "F 54%, Sr 37%"}, {"frequency_cm-1": 66, "symmetry": "Au (∥ b)", "relative_intensity": 3, "raman_active": false, "kinetic_energy": "F 68%, Sr 19%"}, {"frequency_cm-1": 68, "symmetry": "Bg", "relative_intensity": null, "raman_active": true, "kinetic_energy": "Sr 75%, F 25%"}, {"frequency_cm-1": 78, "symmetry": "Bu (⊥ b)", "relative_intensity": 3, "raman_active": false, "kinetic_energy": "Sr 77%, F 21%"}, {"frequency_cm-1": 79, "symmetry": "Ag", "relative_intensity": null, "raman_active": true, "kinetic_energy": "Sr 84%"}, {"frequency_cm-1": 79, "symmetry": "Au (∥ b)", "relative_intensity": 0, "raman_active": false, "kinetic_energy": "Sr 49%, F 43%"}, {"frequency_cm-1": 80, "symmetry": "Bu (⊥ b)", "relative_intensity": 7, "raman_active": false, "kinetic_energy": "F 50%, Sr 47%"}, {"frequency_cm-1": 89, "symmetry": "Ag", "relative_intensity": null, "raman_active": true, "kinetic_energy": "Sr 60%, F 31%"}, {"frequency_cm-1": 92, "symmetry": "Bg", "relative_intensity": null, "raman_active": true, "kinetic_energy": "F 50%, Sr 40%"}, {"frequency_cm-1": 93, "symmetry": "Au (∥ b)", "relative_intensity": 0, "raman_active": false, "kinetic_energy": "Sr 56%, F 40%"}, {"frequency_cm-1": 95, "symmetry": "Bu (⊥ b)", "relative_intensity": 9, "raman_active": false, "kinetic_energy": "Sr 71%, F 21%"}, {"frequency_cm-1": 103, "symmetry": "Bg", "relative_intensity": null, "raman_active": true, "kinetic_energy": "Sr 69%, F 27%"}, {"frequency_cm-1": 103, "symmetry": "Au (∥ b)", "relative_intensity": 2, "raman_active": false, "kinetic_energy": "Sr 81%, F 17%"}, {"frequency_cm-1": 110, "symmetry": "Bu (⊥ b)", "relative_intensity": 3, "raman_active": false, "kinetic_energy": "F 48%, Sr 43%"}, {"frequency_cm-1": 110, "symmetry": "Ag", "relative_intensity": null, "raman_active": true, "kinetic_energy": "Sr 83%"}, {"frequency_cm-1": 111, "symmetry": "Ag", "relative_intensity": null, "raman_active": true, "kinetic_energy": "F 67%, Sr 25%"}, {"frequency_cm-1": 114, "symmetry": "Bu (⊥ b)", "relative_intensity": 2, "raman_active": false, "kinetic_energy": "Sr 42%, F 34%, Na 23%"}, {"frequency_cm-1": 116, "symmetry": "Bu (⊥ b)", "relative_intensity": 3, "raman_active": false, "kinetic_energy": "Sr 47%, F 43%"}, {"frequency_cm-1": 116, "symmetry": "Bg", "relative_intensity": null, "raman_active": true, "kinetic_energy": "F 90%"}, {"frequency_cm-1": 118, "symmetry": "Au (∥ b)", "relative_intensity": 1, "raman_active": false, "kinetic_energy": "F 42%, Na 28%, Sr 27%"}, {"frequency_cm-1": 120, "symmetry": "Bg", "relative_intensity": null, "raman_active": true, "kinetic_energy": "F 67%, Sr 19%"}, {"frequency_cm-1": 125, "symmetry": "Bu (⊥ b)", "relative_intensity": 8, "raman_active": false, "kinetic_energy": "F 58%, Sr 29%"}, {"frequency_cm-1": 126, "symmetry": "Au (∥ b)", "relative_intensity": 25, "raman_active": false, "kinetic_energy": "F 49%, Sr 47%"}, {"frequency_cm-1": 127, "symmetry": "Ag", "relative_intensity": null, "raman_active": true, "kinetic_energy": "F 80%", "motion": "bends Al₃F₁₆ groups"}, {"frequency_cm-1": 137, "symmetry": "Ag", "relative_intensity": null, "raman_active": true, "kinetic_energy": "F 56%, Sr 36%"}, {"frequency_cm-1": 145, "symmetry": "Bu (⊥ b)", "relative_intensity": 3, "raman_active": false, "kinetic_energy": "F 49%, Na 30%, Sr 19%"}, {"frequency_cm-1": 147, "symmetry": "Bu (⊥ b)", "relative_intensity": 1, "raman_active": false, "kinetic_energy": "F 62%, Sr 21%"}, {"frequency_cm-1": 148, "symmetry": "Bg", "relative_intensity": null, "raman_active": true, "kinetic_energy": "Sr 57%, F 39%"}, {"frequency_cm-1": 150, "symmetry": "Au (∥ b)", "relative_intensity": 7, "raman_active": false, "kinetic_energy": "F 63%, Sr 27%"}, {"frequency_cm-1": 152, "symmetry": "Ag", "relative_intensity": null, "raman_active": true, "kinetic_energy": "F 74%, Sr 16%"}, {"frequency_cm-1": 156, "symmetry": "Bg", "relative_intensity": null, "raman_active": true, "kinetic_energy": "F 85%", "motion": "bends Al₃F₁₆ groups"}, {"frequency_cm-1": 158, "symmetry": "Bg", "relative_intensity": null, "raman_active": true, "kinetic_energy": "F 85%", "motion": "bends Al₃F₁₆ groups"}, {"frequency_cm-1": 158, "symmetry": "Bu (⊥ b)", "relative_intensity": 0, "raman_active": false, "kinetic_energy": "Sr 54%, F 29%"}, {"frequency_cm-1": 159, "symmetry": "Au (∥ b)", "relative_intensity": 5, "raman_active": false, "kinetic_energy": "F 51%, Na 32%"}, {"frequency_cm-1": 166, "symmetry": "Ag", "relative_intensity": null, "raman_active": true, "kinetic_energy": "Sr 52%, F 46%"}, {"frequency_cm-1": 168, "symmetry": "Au (∥ b)", "relative_intensity": 3, "raman_active": false, "kinetic_energy": "F 61%, Sr 28%"}, {"frequency_cm-1": 169, "symmetry": "Au (∥ b)", "relative_intensity": 0, "raman_active": false, "kinetic_energy": "F 74%", "motion": "bends Al₃F₁₆ groups"}, {"frequency_cm-1": 170, "symmetry": "Bu (⊥ b)", "relative_intensity": 14, "raman_active": false, "kinetic_energy": "F 73%, Sr 16%", "motion": "bends Al₃F₁₆ groups"}, {"frequency_cm-1": 172, "symmetry": "Bg", "relative_intensity": null, "raman_active": true, "kinetic_energy": "F 75%, Sr 24%", "motion": "bends Al₃F₁₆ groups"}, {"frequency_cm-1": 176, "symmetry": "Ag", "relative_intensity": null, "raman_active": true, "kinetic_energy": "F 69%, Sr 23%"}, {"frequency_cm-1": 177, "symmetry": "Bu (⊥ b)", "relative_intensity": 5, "raman_active": false, "kinetic_energy": "F 46%, Sr 39%"}, {"frequency_cm-1": 178, "symmetry": "Au (∥ b)", "relative_intensity": 0, "raman_active": false, "kinetic_energy": "F 53%, Sr 33%"}, {"frequency_cm-1": 183, "symmetry": "Bg", "relative_intensity": null, "raman_active": true, "kinetic_energy": "F 55%, Sr 42%"}, {"frequency_cm-1": 185, "symmetry": "Bu (⊥ b)", "relative_intensity": 20, "raman_active": false, "kinetic_energy": "F 69%, Sr 26%"}, {"frequency_cm-1": 188, "symmetry": "Ag", "relative_intensity": null, "raman_active": true, "kinetic_energy": "F 66%, Sr 30%"}, {"frequency_cm-1": 191, "symmetry": "Bu (⊥ b)", "relative_intensity": 6, "raman_active": false, "kinetic_energy": "Na 63%, F 25%"}, {"frequency_cm-1": 191, "symmetry": "Au (∥ b)", "relative_intensity": 3, "raman_active": false, "kinetic_energy": "F 61%, Na 22%"}, {"frequency_cm-1": 193, "symmetry": "Ag", "relative_intensity": null, "raman_active": true, "kinetic_energy": "F 90%", "motion": "bends Al₃F₁₆ groups"}, {"frequency_cm-1": 203, "symmetry": "Bg", "relative_intensity": null, "raman_active": true, "kinetic_energy": "F 86%", "motion": "bends Al₃F₁₆ groups"}, {"frequency_cm-1": 209, "symmetry": "Au (∥ b)", "relative_intensity": 0, "raman_active": false, "kinetic_energy": "F 81%", "motion": "bends Al₃F₁₆ groups"}, {"frequency_cm-1": 209, "symmetry": "Bu (⊥ b)", "relative_intensity": 7, "raman_active": false, "kinetic_energy": "F 68%", "motion": "bends Al₃F₁₆ groups"}, {"frequency_cm-1": 214, "symmetry": "Bu (⊥ b)", "relative_intensity": 0, "raman_active": false, "kinetic_energy": "F 81%", "motion": "bends Al₃F₁₆ groups"}, {"frequency_cm-1": 215, "symmetry": "Bg", "relative_intensity": null, "raman_active": true, "kinetic_energy": "F 95%", "motion": "bends Al₃F₁₆ groups"}, {"frequency_cm-1": 217, "symmetry": "Ag", "relative_intensity": null, "raman_active": true, "kinetic_energy": "F 89%", "motion": "bends Al₃F₁₆ groups"}, {"frequency_cm-1": 219, "symmetry": "Bg", "relative_intensity": null, "raman_active": true, "kinetic_energy": "F 83%", "motion": "bends Al₃F₁₆ groups"}, {"frequency_cm-1": 225, "symmetry": "Au (∥ b)", "relative_intensity": 0, "raman_active": false, "kinetic_energy": "F 95%", "motion": "bends Al₃F₁₆ groups"}, {"frequency_cm-1": 226, "symmetry": "Ag", "relative_intensity": null, "raman_active": true, "kinetic_energy": "F 86%", "motion": "bends Al₃F₁₆ groups"}, {"frequency_cm-1": 229, "symmetry": "Bu (⊥ b)", "relative_intensity": 14, "raman_active": false, "kinetic_energy": "F 61%, Sr 19%, Na 19%"}, {"frequency_cm-1": 232, "symmetry": "Au (∥ b)", "relative_intensity": 0, "raman_active": false, "kinetic_energy": "F 92%", "motion": "bends Al₃F₁₆ groups"}, {"frequency_cm-1": 234, "symmetry": "Bu (⊥ b)", "relative_intensity": 10, "raman_active": false, "kinetic_energy": "F 76%", "motion": "bends Al₃F₁₆ groups"}, {"frequency_cm-1": 235, "symmetry": "Ag", "relative_intensity": null, "raman_active": true, "kinetic_energy": "F 88%", "motion": "bends Al₃F₁₆ groups"}, {"frequency_cm-1": 240, "symmetry": "Ag", "relative_intensity": null, "raman_active": true, "kinetic_energy": "F 90%", "motion": "bends Al₃F₁₆ groups"}, {"frequency_cm-1": 241, "symmetry": "Bu (⊥ b)", "relative_intensity": 0, "raman_active": false, "kinetic_energy": "F 54%, Na 41%"}, {"frequency_cm-1": 243, "symmetry": "Bg", "relative_intensity": null, "raman_active": true, "kinetic_energy": "F 95%", "motion": "bends Al₃F₁₆ groups"}, {"frequency_cm-1": 247, "symmetry": "Au (∥ b)", "relative_intensity": 2, "raman_active": false, "kinetic_energy": "Na 50%, F 46%"}, {"frequency_cm-1": 248, "symmetry": "Bu (⊥ b)", "relative_intensity": 2, "raman_active": false, "kinetic_energy": "F 90%", "motion": "bends Al₃F₁₆ groups"}, {"frequency_cm-1": 257, "symmetry": "Bg", "relative_intensity": null, "raman_active": true, "kinetic_energy": "F 96%", "motion": "bends Al₃F₁₆ groups"}, {"frequency_cm-1": 259, "symmetry": "Ag", "relative_intensity": null, "raman_active": true, "kinetic_energy": "F 92%"}, {"frequency_cm-1": 268, "symmetry": "Au (∥ b)", "relative_intensity": 0, "raman_active": false, "kinetic_energy": "F 97%", "motion": "bends Al₃F₁₆ groups"}, {"frequency_cm-1": 273, "symmetry": "Bu (⊥ b)", "relative_intensity": 1, "raman_active": false, "kinetic_energy": "F 87%", "motion": "bends Al₃F₁₆ groups"}, {"frequency_cm-1": 275, "symmetry": "Ag", "relative_intensity": null, "raman_active": true, "kinetic_energy": "F 90%", "motion": "bends Al₃F₁₆ groups"}, {"frequency_cm-1": 284, "symmetry": "Bu (⊥ b)", "relative_intensity": 1, "raman_active": false, "kinetic_energy": "F 87%", "motion": "bends Al₃F₁₆ groups"}, {"frequency_cm-1": 298, "symmetry": "Bg", "relative_intensity": null, "raman_active": true, "kinetic_energy": "F 96%"}, {"frequency_cm-1": 298, "symmetry": "Au (∥ b)", "relative_intensity": 11, "raman_active": false, "kinetic_energy": "F 95%"}, {"frequency_cm-1": 300, "symmetry": "Ag", "relative_intensity": null, "raman_active": true, "kinetic_energy": "F 98%"}, {"frequency_cm-1": 306, "symmetry": "Ag", "relative_intensity": null, "raman_active": true, "kinetic_energy": "F 99%", "motion": "bends Al₃F₁₆ groups"}, {"frequency_cm-1": 311, "symmetry": "Bg", "relative_intensity": null, "raman_active": true, "kinetic_energy": "F 94%", "motion": "bends Al₃F₁₆ groups"}, {"frequency_cm-1": 311, "symmetry": "Au (∥ b)", "relative_intensity": 0, "raman_active": false, "kinetic_energy": "F 96%", "motion": "bends Al₃F₁₆ groups"}, {"frequency_cm-1": 316, "symmetry": "Bg", "relative_intensity": null, "raman_active": true, "kinetic_energy": "F 94%", "motion": "bends Al₃F₁₆ groups"}, {"frequency_cm-1": 328, "symmetry": "Au (∥ b)", "relative_intensity": 17, "raman_active": false, "kinetic_energy": "F 90%", "motion": "bends Al₃F₁₆ groups"}, {"frequency_cm-1": 330, "symmetry": "Bu (⊥ b)", "relative_intensity": 6, "raman_active": false, "kinetic_energy": "F 52%, Na 47%"}, {"frequency_cm-1": 337, "symmetry": "Bu (⊥ b)", "relative_intensity": 7, "raman_active": false, "kinetic_energy": "F 92%", "motion": "bends Al₃F₁₆ groups"}, {"frequency_cm-1": 338, "symmetry": "Bg", "relative_intensity": null, "raman_active": true, "kinetic_energy": "F 96%", "motion": "bends Al₃F₁₆ groups"}, {"frequency_cm-1": 343, "symmetry": "Au (∥ b)", "relative_intensity": 4, "raman_active": false, "kinetic_energy": "F 97%", "motion": "bends Al₃F₁₆ groups"}, {"frequency_cm-1": 345, "symmetry": "Ag", "relative_intensity": null, "raman_active": true, "kinetic_energy": "F 95%", "motion": "bends Al₃F₁₆ groups"}, {"frequency_cm-1": 349, "symmetry": "Bg", "relative_intensity": null, "raman_active": true, "kinetic_energy": "F 94%", "motion": "bends Al₃F₁₆ groups"}, {"frequency_cm-1": 350, "symmetry": "Bu (⊥ b)", "relative_intensity": 0, "raman_active": false, "kinetic_energy": "F 82%", "motion": "bends Al₃F₁₆ groups"}, {"frequency_cm-1": 352, "symmetry": "Ag", "relative_intensity": null, "raman_active": true, "kinetic_energy": "F 94%", "motion": "bends Al₃F₁₆ groups"}, {"frequency_cm-1": 354, "symmetry": "Bu (⊥ b)", "relative_intensity": 4, "raman_active": false, "kinetic_energy": "F 92%", "motion": "bends Al₃F₁₆ groups"}, {"frequency_cm-1": 358, "symmetry": "Au (∥ b)", "relative_intensity": 3, "raman_active": false, "kinetic_energy": "F 92%", "motion": "bends Al₃F₁₆ groups"}, {"frequency_cm-1": 359, "symmetry": "Ag", "relative_intensity": null, "raman_active": true, "kinetic_energy": "F 97%", "motion": "bends Al₃F₁₆ groups"}, {"frequency_cm-1": 366, "symmetry": "Bg", "relative_intensity": null, "raman_active": true, "kinetic_energy": "F 77%, Al 23%", "motion": "bends Al₃F₁₆ groups"}, {"frequency_cm-1": 368, "symmetry": "Bu (⊥ b)", "relative_intensity": 0, "raman_active": false, "kinetic_energy": "F 63%, Na 29%"}, {"frequency_cm-1": 370, "symmetry": "Au (∥ b)", "relative_intensity": 8, "raman_active": false, "kinetic_energy": "F 74%, Al 23%", "motion": "bends Al₃F₁₆ groups"}, {"frequency_cm-1": 384, "symmetry": "Bu (⊥ b)", "relative_intensity": 15, "raman_active": false, "kinetic_energy": "F 66%, Al 19%", "motion": "bends Al₃F₁₆ groups"}, {"frequency_cm-1": 384, "symmetry": "Ag", "relative_intensity": null, "raman_active": true, "kinetic_energy": "F 82%, Al 17%", "motion": "bends Al₃F₁₆ groups"}, {"frequency_cm-1": 385, "symmetry": "Au (∥ b)", "relative_intensity": 0, "raman_active": false, "kinetic_energy": "F 87%", "motion": "bends Al₃F₁₆ groups"}, {"frequency_cm-1": 388, "symmetry": "Bu (⊥ b)", "relative_intensity": 9, "raman_active": false, "kinetic_energy": "F 88%", "motion": "bends Al₃F₁₆ groups"}, {"frequency_cm-1": 389, "symmetry": "Ag", "relative_intensity": null, "raman_active": true, "kinetic_energy": "F 84%", "motion": "bends Al₃F₁₆ groups"}, {"frequency_cm-1": 395, "symmetry": "Bg", "relative_intensity": null, "raman_active": true, "kinetic_energy": "F 93%", "motion": "stretches Al–F antisymmetrically"}, {"frequency_cm-1": 398, "symmetry": "Bg", "relative_intensity": null, "raman_active": true, "kinetic_energy": "F 82%, Al 17%", "motion": "bends Al₃F₁₆ groups"}, {"frequency_cm-1": 406, "symmetry": "Bu (⊥ b)", "relative_intensity": 12, "raman_active": false, "kinetic_energy": "F 80%, Al 17%", "motion": "bends Al₃F₁₆ groups"}, {"frequency_cm-1": 408, "symmetry": "Au (∥ b)", "relative_intensity": 10, "raman_active": false, "kinetic_energy": "F 89%", "motion": "stretches Al–F antisymmetrically"}, {"frequency_cm-1": 411, "symmetry": "Bu (⊥ b)", "relative_intensity": 9, "raman_active": false, "kinetic_energy": "F 84%", "motion": "bends Al₃F₁₆ groups"}, {"frequency_cm-1": 412, "symmetry": "Bg", "relative_intensity": null, "raman_active": true, "kinetic_energy": "F 85%", "motion": "bends Al₃F₁₆ groups"}, {"frequency_cm-1": 413, "symmetry": "Au (∥ b)", "relative_intensity": 5, "raman_active": false, "kinetic_energy": "F 85%", "motion": "bends Al₃F₁₆ groups"}, {"frequency_cm-1": 413, "symmetry": "Ag", "relative_intensity": null, "raman_active": true, "kinetic_energy": "F 87%", "motion": "bends Al₃F₁₆ groups"}, {"frequency_cm-1": 419, "symmetry": "Ag", "relative_intensity": null, "raman_active": true, "kinetic_energy": "F 80%, Al 19%", "motion": "bends Al₃F₁₆ groups"}, {"frequency_cm-1": 420, "symmetry": "Au (∥ b)", "relative_intensity": 3, "raman_active": false, "kinetic_energy": "F 82%, Al 16%", "motion": "bends Al₃F₁₆ groups"}, {"frequency_cm-1": 421, "symmetry": "Ag", "relative_intensity": null, "raman_active": true, "kinetic_energy": "F 92%", "motion": "bends Al₃F₁₆ groups"}, {"frequency_cm-1": 424, "symmetry": "Bu (⊥ b)", "relative_intensity": 1, "raman_active": false, "kinetic_energy": "F 86%"}, {"frequency_cm-1": 426, "symmetry": "Bg", "relative_intensity": null, "raman_active": true, "kinetic_energy": "F 87%", "motion": "stretches Al–F antisymmetrically"}, {"frequency_cm-1": 434, "symmetry": "Bu (⊥ b)", "relative_intensity": 4, "raman_active": false, "kinetic_energy": "F 86%", "motion": "stretches Al–F"}, {"frequency_cm-1": 435, "symmetry": "Ag", "relative_intensity": null, "raman_active": true, "kinetic_energy": "F 95%", "motion": "stretches Al–F antisymmetrically"}, {"frequency_cm-1": 451, "symmetry": "Ag", "relative_intensity": null, "raman_active": true, "kinetic_energy": "F 92%", "motion": "stretches Al–F antisymmetrically"}, {"frequency_cm-1": 453, "symmetry": "Bg", "relative_intensity": null, "raman_active": true, "kinetic_energy": "F 90%", "motion": "stretches Al–F antisymmetrically"}, {"frequency_cm-1": 459, "symmetry": "Bu (⊥ b)", "relative_intensity": 5, "raman_active": false, "kinetic_energy": "F 91%", "motion": "stretches Al–F antisymmetrically"}, {"frequency_cm-1": 461, "symmetry": "Au (∥ b)", "relative_intensity": 6, "raman_active": false, "kinetic_energy": "F 92%", "motion": "stretches Al–F antisymmetrically"}, {"frequency_cm-1": 518, "symmetry": "Ag", "relative_intensity": null, "raman_active": true, "kinetic_energy": "F 79%, Al 21%", "motion": "stretches Al–F"}, {"frequency_cm-1": 526, "symmetry": "Bu (⊥ b)", "relative_intensity": 5, "raman_active": false, "kinetic_energy": "F 82%, Al 17%", "motion": "stretches Al–F"}, {"frequency_cm-1": 539, "symmetry": "Au (∥ b)", "relative_intensity": 2, "raman_active": false, "kinetic_energy": "F 80%, Al 19%", "motion": "stretches Al–F"}, {"frequency_cm-1": 545, "symmetry": "Bg", "relative_intensity": null, "raman_active": true, "kinetic_energy": "F 85%, Al 15%", "motion": "stretches Al–F"}, {"frequency_cm-1": 556, "symmetry": "Bu (⊥ b)", "relative_intensity": 35, "raman_active": false, "kinetic_energy": "F 80%, Al 20%", "motion": "stretches Al–F"}, {"frequency_cm-1": 556, "symmetry": "Ag", "relative_intensity": null, "raman_active": true, "kinetic_energy": "F 81%, Al 19%", "motion": "stretches Al–F"}, {"frequency_cm-1": 566, "symmetry": "Bg", "relative_intensity": null, "raman_active": true, "kinetic_energy": "Al 57%, F 43%", "motion": "stretches Al–F"}, {"frequency_cm-1": 570, "symmetry": "Au (∥ b)", "relative_intensity": 25, "raman_active": false, "kinetic_energy": "Al 60%, F 40%", "motion": "stretches Al–F"}, {"frequency_cm-1": 588, "symmetry": "Bg", "relative_intensity": null, "raman_active": true, "kinetic_energy": "Al 53%, F 47%", "motion": "stretches Al–F antisymmetrically"}, {"frequency_cm-1": 589, "symmetry": "Bu (⊥ b)", "relative_intensity": 100, "raman_active": false, "kinetic_energy": "Al 57%, F 43%", "motion": "stretches Al–F antisymmetrically"}, {"frequency_cm-1": 592, "symmetry": "Au (∥ b)", "relative_intensity": 43, "raman_active": false, "kinetic_energy": "Al 53%, F 46%", "motion": "stretches Al–F antisymmetrically"}, {"frequency_cm-1": 600, "symmetry": "Ag", "relative_intensity": null, "raman_active": true, "kinetic_energy": "Al 54%, F 46%", "motion": "stretches Al–F antisymmetrically"}, {"frequency_cm-1": 601, "symmetry": "Bu (⊥ b)", "relative_intensity": 19, "raman_active": false, "kinetic_energy": "Al 53%, F 47%", "motion": "stretches Al–F antisymmetrically"}, {"frequency_cm-1": 621, "symmetry": "Ag", "relative_intensity": null, "raman_active": true, "kinetic_energy": "Al 55%, F 45%", "motion": "stretches Al–F antisymmetrically"}, {"frequency_cm-1": 626, "symmetry": "Bg", "relative_intensity": null, "raman_active": true, "kinetic_energy": "F 54%, Al 46%", "motion": "stretches Al–F antisymmetrically"}, {"frequency_cm-1": 632, "symmetry": "Bu (⊥ b)", "relative_intensity": 8, "raman_active": false, "kinetic_energy": "Al 55%, F 45%", "motion": "stretches Al–F"}, {"frequency_cm-1": 632, "symmetry": "Ag", "relative_intensity": null, "raman_active": true, "kinetic_energy": "Al 55%, F 45%", "motion": "stretches Al–F"}, {"frequency_cm-1": 633, "symmetry": "Au (∥ b)", "relative_intensity": 30, "raman_active": false, "kinetic_energy": "F 54%, Al 46%", "motion": "stretches Al–F antisymmetrically"}, {"frequency_cm-1": 634, "symmetry": "Bu (⊥ b)", "relative_intensity": 83, "raman_active": false, "kinetic_energy": "Al 52%, F 48%", "motion": "stretches Al–F antisymmetrically"}, {"frequency_cm-1": 651, "symmetry": "Ag", "relative_intensity": null, "raman_active": true, "kinetic_energy": "F 76%, Al 24%", "motion": "stretches Al–F"}, {"frequency_cm-1": 653, "symmetry": "Au (∥ b)", "relative_intensity": 2, "raman_active": false, "kinetic_energy": "Al 50%, F 49%", "motion": "stretches Al–F antisymmetrically"}, {"frequency_cm-1": 655, "symmetry": "Bu (⊥ b)", "relative_intensity": 10, "raman_active": false, "kinetic_energy": "F 72%, Al 28%", "motion": "stretches Al–F"}, {"frequency_cm-1": 669, "symmetry": "Ag", "relative_intensity": null, "raman_active": true, "kinetic_energy": "Al 61%, F 39%", "motion": "stretches Al–F"}, {"frequency_cm-1": 674, "symmetry": "Bg", "relative_intensity": null, "raman_active": true, "kinetic_energy": "Al 53%, F 46%", "motion": "stretches Al–F antisymmetrically"}]}, "structure": {"cell": {"a": 16.051, "b": 10.803, "c": 7.238, "beta": 101.16}, "sites": [["Na", "2a", 0, 0, 0], ["Na", "2c", 0, 0, 0.5], ["Sr", "2b", 0, 0.5, 0], ["Sr", "4i", 0.2387, 0, 0.8744], ["Sr", "8j", 0.1452, 0.1993, 0.302], ["Al", "4i", 0.3304, 0, 0.4552], ["Al", "8j", 0.1102, 0.2572, 0.7994], ["F", "4i", 0.0767, 0, 0.2807], ["F", "4i", 0.254, 0, 0.2346], ["F", "4i", 0.3966, 0, 0.6847], ["F", "8j", 0, 0.2804, 0.797], ["F", "8j", 0.0944, 0.1486, 0.6092], ["F", "8j", 0.1062, 0.3826, 0.6278], ["F", "8j", 0.1157, 0.1297, 0.9647], ["F", "8j", 0.1311, 0.3678, 0.9954], ["F", "8j", 0.2221, 0.2404, 0.8122], ["F", "8j", 0.2326, 0.383, 0.4583]], "relaxed_in": "r²SCAN", "starting_structure": "a measured one from the Crystallography Open Database"}, "ground_state": {"method": "r²SCAN", "program": "dft", "energy_above_hull_meV_per_atom": 0, "magnetic_order": "none"}, "notes_on_the_results": {"notes": ["The second strongest line, at 634 cm⁻¹, is 83% as strong as the strongest, so a small error could make them change places.", "The Born charges, as means over directions and each element's atoms, are 1.07 for Na, 2.44 for Sr, 2.85 for Al and −1.07 for F. A line's dipole needn't follow from the mean Born charges, since their principal values run from −1.53 to −0.74 for F.", "The polar mode at 22 cm⁻¹ is so soft that a small error in the forces would move it far.", "The lowest vibration at Γ, at 22 cm⁻¹, is too near zero to tell whether the crystal would distort."]}, "run_times": {"this_property": ["r²SCAN DFPT Γ-point phonons, permittivity and Born charges with their ground state (49 atoms, 18 k-points, further k-points of its own for the field's response): 4.5 min on 16 vCPUs (Intel Xeon)."]}}